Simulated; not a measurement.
{"formula": "BP", "space_group": "F-43m", "property": "band gap", "method": {"name": "HSE06, without phonons or spin–orbit coupling, but for the values that name the coupling", "program": "dft", "known_error": "In our tests on 150 semiconductors to which it gave 1 to 4 eV, HSE06 missed the measured gap by 0.3 eV on average, and was up to about 1 eV too narrow in ionic ones."}, "notes": ["HSE06's band edges were sought on its k-mesh, at points where the ground state's bands lie at or near their edges, and where its own levels pointed to a narrower gap. So a place that symmetry doesn't fix is usually taken from those bands, and is only rough.", "Coordinates of k are in the reciprocal axes of the conventional cell."], "values": {"band_gap_eV": 1.96, "gap_type": "indirect", "valence_top_at": "Γ", "conduction_bottom_at": "near k = (0.83, 0, 0)", "least_direct_gap_eV": 4.34, "least_direct_gap_at": "Γ", "band_gap_with_spin_orbit_eV": 1.95}, "measured": ["The measured band gap is 2 eV, at 300 K, taken here to be of the form with space group F-43m (quoted by Camargo-Martínez and Baquero, arXiv:1206.3780, 2012).", "The measured least direct gap is 4.25 eV, at an unstated temperature, by photoreflectance and electroreflectance, on an epitaxial film (Schroten et al., Journal of Applied Physics, 1998).", "A measured gap includes the effects of vibrations and of spin–orbit coupling, which usually narrow it, and an optical one is lower again by the exciton's binding. Where the gap is indirect, a value that isn't said to be direct or indirect may be the lowest direct gap.", "Measured: band gap 2.0 eV (298 K).", "Measured: band gap 2.0 eV (300 K)."], "structure": {"cell": {"a": 4.537}, "sites": [["B", "4a", 0, 0, 0], ["P", "4c", 0.25, 0.25, 0.25]], "relaxed_in": "r²SCAN", "starting_structure": "a measured one from the Crystallography Open Database"}, "ground_state": {"method": "r²SCAN", "program": "dft", "energy_above_hull_meV_per_atom": 0, "band_gap_eV": 1.41, "magnetic_order": "none"}, "notes_on_the_results": {"notes": ["The gap with spin–orbit coupling is HSE06's, less the 0.01 eV that the coupling takes from the gap in r²SCAN on this structure."]}, "run_times": {"this_property": ["HSE06 single point with band energies (2 atoms, 9×9×9 k-mesh, bands at 2 k-points): 5 s on 16 vCPUs (Intel Xeon).", "r²SCAN+SOC single point with band energies (2 atoms, 7×7×7 k-mesh, with a search for the band edges): 4 s on 4 vCPUs (Intel Xeon).", "Together these used 96 vCPU-seconds.", "Of these, the runs added for a study of the band edges with spin–orbit coupling used 16 vCPU-seconds."]}}